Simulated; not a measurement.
{"formula": "CsKPdF6", "space_group": "P3m1", "property": "Bader charges", "method": {"name": "r²SCAN, with Bader's analysis of the density", "program": "our DFT code", "known_error": "In our tests on over 100 crystals, our DFT code's and VASP's mean charges of an element differed by 0.01 e in the median, and by about 0.3 e at most, in perchlorates, where our DFT code's match a calculation with all the electrons."}, "notes": ["A Bader charge is not an oxidation state: in a salt it's usually smaller, and in an alloy it also counts how the atoms share the space.", "Our own script averages the atoms' charges, and gives any maximum of the density on a bond between two like atoms of a non-metal or metalloid to those atoms.", "The remaining notes are on the crystal's structure and ground state.", "In our tests on compounds of Rh, Ir, Pd, Pt or Au with oxygen or a halogen, the gap in r²SCAN was typically 30 to 50% narrower than HSE06's, which may itself be too wide."], "values": {"mean_charges_e": {"Cs": 0.95, "K": 0.92, "Pd": 1.87, "F": -0.62}, "mean_basin_volumes_Å3": {"Cs": 31.8, "K": 21.2, "Pd": 10.3, "F": 15.5}}, "structure": {"cell": {"a": 5.977, "c": 5.056}, "sites": [["Cs", "1a", 0, 0, 0], ["K", "1b", "1/3", "2/3", 0.4691], ["Pd", "1c", "2/3", "1/3", 0.6808], ["F", "3d", 0.511, 0.489, 0.8887], ["F", "3d", 0.8205, 0.1795, 0.4696]], "relaxed_in": "r²SCAN", "starting_structure": "a calculated one from the Alexandria database"}, "ground_state": {"method": "r²SCAN", "program": "our DFT code", "energy_above_hull_meV_per_atom": 21, "magnetic_order": "none"}, "run_times": {"this_property": ["Our DFT code, r²SCAN single point with Bader charges (9 atoms, 384 k-points): 12 s on 4 vCPUs (AMD EPYC)."]}}